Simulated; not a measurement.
{"formula": "ZnAsF5", "space_group": "C2/c", "property": "doping limits", "method": {"name": "r²SCAN supercells of the charged native defects, at one k-point, corrected for their size, and set against HSE06's band edges", "program": "VASP 6.6.1, with our DFT code for the band edges and the permittivity, and pydefect 0.10.1 for the correction", "known_error": "Where two crystals' limits differed by 0.75 eV or more, the one with the lower value had reached the higher measured carrier density in 26 of 26 p-type pairs, mostly against three oxides, and 36 of 47 n-type ones, and in wide gaps the limits can be too hopeful by 0.7 eV or more."}, "notes": ["The limits are from vacancies of Zn, As and F; the vacancy of a whole AsF₄ ion; interstitial Zn, As and F; the antisites F on Zn, F on As, Zn on F, As on F, As on Zn and Zn on As. Net charges are in brackets, with any spin. With its electrons paired, each is taken at its usual charges, or, if it has none, at growing charges of both signs, up to one that is too great for it, and beyond 4 only as far as its ions' full charges lead. Unpaired electrons are tried where one of those states has a level for them. A listed state needn't be the defect's stable one anywhere in the gap, and at a high charge may include carriers that the host traps beside it. No molecular ion was calculated as an interstitial. The supercell has 70 atoms, and its images lie 9.5 Å apart. There, at one mean-value k-point, away from Γ, VASP relaxed 109 defect structures with PBEsol, and then, with r²SCAN, each defect's best at each charge that it held. A relaxation stops, often at its first step in the second functional, once it is predicted to gain under 4 meV more in the first or 8 meV in the second, and that gain is counted. One that runs out of steps may have up to 50 meV left. The size correction (after Kumagai and Oba) uses a static permittivity of 8 to 22 by axis.", "A limit is the Fermi level at which the first of these native defects costs nothing, and says nothing of whether a dopant dissolves or is shallow. The growth may be as rich in F as the element is at 0 K, and isn't limited by the hot gas.", "The remaining notes are on the crystal's structure and ground state.", "The gap of a halide in r²SCAN is typically 25 to 35% too narrow, by our tests."], "caution": "The crystal's structure or ground state is in some doubt; see the notes after the results.", "structure": {"cell": {"a": 7.144, "b": 7.391, "c": 7.218, "beta": 102.6}, "sites": [["Zn", "4a", 0, 0, 0], ["As", "4e", 0, 0.441, 0.25], ["F", "4e", 0, 0.9152, 0.25], ["F", "8f", 0.1027, 0.2704, 0.1307], ["F", "8f", 0.2216, 0.4242, 0.4632]], "relaxed_in": "r²SCAN", "starting_structure": "a calculated one from the Alexandria database"}, "values": {"host_band_gap_eV": 6.53, "p_type_limit_above_valence_band_eV": null, "n_type_limit_below_conduction_band_eV": null, "growth_for_these_limits": "the best for each doping"}, "ground_state": {"method": "r²SCAN", "program": "our DFT code", "energy_above_hull_meV_per_atom": 96, "magnetic_order": "none"}, "notes_on_the_results": {"notes": ["Aligned by the mean electrostatic potential, HSE06's valence-band top lies 0.81 eV below r²SCAN's, and its conduction-band bottom 0.47 eV above r²SCAN's, whose gap is 5.25 eV with the supercell's settings. HSE06 can make a gap this wide too narrow, and both limits too hopeful. In our tests the limits were up to 0.7 eV too hopeful in main-group oxides and nitrides, and the gaps fell shortest in salts, while those of titanates and a tantalate were about right. The chemical potentials are bounded by the crystal's competing phases, calculated in our DFT code with r²SCAN at 0 K. Any lower form of its own formula is ignored. These energies put the crystal 96 meV per atom above its competing phases of other formulas, so it is taken as level with them, which narrows the chemical potentials' range or fixes them. No growth is in equilibrium with so unstable a crystal. Its own atoms' chemical potentials are on average 0.10 eV higher than those that are used, and one element's may be many times that, which could shift a limit either way.", "p-type limit: not settled, since the atoms didn't settle around one form of interstitial F (+) and the whole cell rearranged around one form of interstitial Zn (2+), one form of Zn on F (3+), one form of As on F (4+), As on Zn (3+) and As on Zn (2+), which might pin first. The structures that did settle put it at 2.24 eV or more, counted from the valence-band top into the gap. With the Fermi level at that value, the F vacancy (+) and interstitial F (+) cost nothing. This is with chemical potentials, counted from the elements at 0 K, of −3.00 eV for Zn, −1.92 eV for As and −2.39 eV for F, in equilibrium with solid AsF₃ from the Materials Project and solid ZnF₂ from the Materials Project.", "In that growth, with the Fermi level at the valence-band top, the formation energies, in the order in which the donors would pin it, are −2.24 eV for the F vacancy (+), −2.24 eV for interstitial F (+), −1.76 eV for the AsF₄ vacancy (+), −4.93 eV for Zn on F (3+), −6.46 eV for As on F (4+), −3.22 eV for interstitial Zn (2+), −1.44 eV for As on Zn (+), −3.62 eV for As on F (3+, spin 1/2), −1.55 eV for Zn on F (2+, spin 1/2), −1.09 eV for As on F (2+), 0.97 eV for interstitial Zn (+, spin 1/2), 1.07 eV for Zn on F (+), 2.45 eV for As on F (+, spin 1/2) and 4.04 eV for F on Zn (+). For interstitial As (5+), interstitial As (3+), F on Zn (3+), F on As (2+), F on As (4+) and a lower form of As on F (2+) there is only a rough estimate from PBEsol, by which each would pin the Fermi level later. Around the F vacancy (+), its nearest As (at first 1.96 Å away) moves about 0.15 Å inwards, and its nearest Zn (at first 2.03 Å away) moves about 0.4 Å outwards.", "n-type limit: not settled, since the whole cell rearranged around the As vacancy (3−) and one form of F on Zn (3−), which might pin first. The structures that did settle put it at 2.68 eV or more, counted from the conduction-band bottom into the gap. With the Fermi level at that value, Zn on As (−) costs nothing. This is with chemical potentials, counted from the elements at 0 K, of −1.72 eV for Zn, 0.00 eV for As and −3.03 eV for F, in equilibrium with elemental As, solid AsF₃ from the Materials Project and solid ZnF₂ from the Materials Project.", "In that growth, with the Fermi level at the conduction-band bottom, the formation energies, in the order in which the acceptors would pin it, are −2.68 eV for Zn on As (−), −2.27 eV for interstitial F (−), −4.48 eV for the Zn vacancy (2−), −6.33 eV for F on Zn (3−), −3.17 eV for As on F (2−), −1.32 eV for the F vacancy (−), −2.28 eV for F on Zn (2−, spin 1/2), −2.29 eV for Zn on F (3−), −0.12 eV for Zn on F (2−, spin 1/2), 0.02 eV for As on F (−, spin 1/2), 1.29 eV for F on As (2−), 1.57 eV for Zn on F (−) and 3.95 eV for F on Zn (−). For the Zn vacancy (−), a lower form of F on Zn (−), F on As (4−), F on As (−), F on As (3−), a lower form of Zn on F (−), a lower form of Zn on F (3−), a lower form of Zn on F (2−, spin 1/2), Zn on F (4−) and As on F (4−) there is only a rough estimate from PBEsol, by which each would pin the Fermi level later. Zn on As (−) has 4 F at 1.91 Å, where As had 4 F at 1.77 to 1.96 Å, and lies 0.5 Å off the site.", "The remaining notes are on the crystal's structure and ground state.", "The crystal's relaxation moved far from the starting structure."]}, "run_times": {"this_property": ["Our DFT code, r²SCAN single point (14 atoms, 50 k-points): 13 s on 4 vCPUs (Intel Xeon).", "Our DFT code, r²SCAN single point (14 atoms, 240 k-points): 5 s on 16 vCPUs (AMD EPYC).", "Our DFT code, HSE06 single point with band energies (14 atoms, 45 k-points, bands at 6 k-points): 44 s on 16 vCPUs (AMD EPYC).", "Our DFT code, r²SCAN single point with band energies (14 atoms, 96 k-points, bands at 4 k-points): 29 s on 4 vCPUs (Intel Xeon).", "Our DFT code, r²SCAN DFPT Γ-point phonons, permittivity and Born charges with their ground state (14 atoms, 50 k-points, further k-points of its own for the field's response): 20 s on 16 vCPUs (AMD EPYC).", "pydefect, finite-size charge corrections, 136 runs: 2 to 4 s each on 4 vCPUs, summing to 5.1 min.", "Our DFT code, r²SCAN DFPT permittivity and Born charges with their ground state (14 atoms, 50 k-points, further k-points of its own for the field's response): 5 s on 16 vCPUs (AMD EPYC).", "Our DFT code, RPA@r²SCAN dielectric matrix at one q-point with its ground state (14 atoms, 4 k-points, 776 empty bands, 150 eV screening cutoff): 22 s on 16 vCPUs (Intel Xeon).", "Our DFT code, DD-RSH-CAM single point (14 atoms, 45 k-points): 39 s on 16 vCPUs (Intel Xeon).", "Our DFT code, DD-RSH-CAM's screened stand-in single point with band energies (14 atoms, 45 k-points, bands at 6 k-points): 63 s on 16 vCPUs (Intel Xeon).", "Its runs, timed or not, include those on the perfect crystal, and any on an element, but not those behind its hull of competing phases."]}}